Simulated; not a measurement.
{"subject": "A step of wet etching: the Si–N bond of Si(NHSiH₃)₃–NH₂, attacked in water by H₂SO₄, with 3 further water molecules", "context": "The cluster is a free molecule that stands for one site of silicon nitride, with no lattice to hold it. The etchant is met in hot sulfuric acid. Clusters and etchants are crossed systematically, so this needn't be a workable etch, and one step's rate isn't a film's etch rate.", "cluster_smiles": "[SiH3]N[Si:1](N[SiH3])(N[SiH3])[NH2:2]", "etchant_smiles": "[OH:3]S(O)(=O)=O", "numbered_atoms": "1 is the centre, 2 leaves it, and 3 or an atom like it attacks. Protons on N, O, S and halogens are free to move, so the names are of the starting forms.", "total_charge": 0, "method": {"search": "A learned potential (OrbMol-v2), with a correction for the solvent that we fitted to DFT, searched at random for the complexes, intermediates and saddles, with protons passing directly or by way of the other molecules. It kept only paths on which the named etchant breaks the named bond, though a water may bind the centre too, and which leave the cluster's other bonds whole. So an attack by another of the molecules, on another bond or on a capping group may be faster. Most of that search ran on a quicker network that we taught to copy the potential, which then refined the lowest. All structures are closed shells, so no path by way of radicals, or of the solid's own electrons and holes, was searched.", "structures_and_vibrations": "B3LYP-D4 in PySCF, in a C-PCM continuum of water with SMD's radii (but at least 2 Å for metals), then converged the lowest candidates, followed each saddle downhill to both its ends by relaxations in short steps, and gave the vibrations, by differences of its forces. Its basis is def2-SVP on H to F, and def2-TZVP on heavier atoms without the main groups' f functions, with diffuse functions on N, chalcogens and halogens. Every structure, vibration and energy here is from DFT or beyond. ", "energies": "Final energies are single points by PySCF, in the def2-TZVPD basis with density fitting, in SMD's continuum of water at 25 °C, with SMD18's radii for Br and I and at least 2 Å for each metal. Elements past Kr have def2's scalar-relativistic core potentials, and there is no other relativity, no spin–orbit coupling and no counterpoise correction. The second continuum is C-PCM, with 1.2 times the van der Waals radii (1.32 Å for H, and at least 2.4 Å for metals) and no surface tensions. The values in a vacuum are on the same structures. There most ions with two or more negative charges don't bind their last electrons, which only the basis holds in. CCSD(T) is a composite estimate of its basis limit in a vacuum, with ωB97M-V's solvation energy added: Hartree–Fock in quadruple zeta, MP2's correlation extrapolated from triple and quadruple zeta (both by PySCF), and Psi4's DLPNO-CCSD(T) less its local MP2 in triple zeta, with its normal cut-offs, but for a tight one on pairs and looser ones on triples. The bases are jun-cc-pV(n+d)Z for H, B to F and Al to Cl, cc-pwCVnZ for the d block, and aug-cc-pwCVnZ less its highest diffuse shell for the heavier p block, with core potentials from Cu on. The d block's outer cores and the heavier p block's d shells are correlated, and other cores are frozen. On 14 small reactions of ours, the local approximation was 0.014 eV (0.6% of their mean size) from canonical CCSD(T) on average, and at most 0.04 eV (3%), and bound every complex a little too weakly.", "charges_and_bond_orders": "Charges, Wiberg's bond orders (both in intrinsic atomic orbitals) and frontier levels are ωB97M-V's in SMD. Atoms are numbered by their lines in that point's own structure, and angles are in degrees.", "free_energies": "A free energy adds to each method's energy the zero-point and thermal terms of a rigid rotor and harmonic oscillator, with Grimme's free-rotor entropy for soft modes, at 1 mol/L. Each state is the lowest arrangement that was found for it, with no symmetry number or entropy of conformers, so values are for one bond. Changes of conformer and of hydrogen bonds, the moves of protons away from an intermediate's centre or within the reactants' and products' complexes, and a metal's uptake of water are all taken to be fast.", "barriers_and_rates": "The barrier is the largest rise in free energy along the path, from the separate reactants, their complex, or any intermediate that is reached before that rise's top. B3LYP-D4, with estimated thermal terms, judges which minima off the path are so reached. But where such a minimum seemed deep enough to raise the barrier, and its way in lay within about 30 kJ/mol of that top, ωB97M-V at 25 °C settles it for all methods. Every method's barrier is along the path that is lowest by ωB97M-V, which needn't be its own lowest. Rates are Eyring's, with no tunnelling or recrossing. The continuum is that of pure water at 25 °C at every temperature, which is a rough stand-in for a hot or concentrated bath, and its own entropy is counted in the energy. Bringing molecules together costs a gas's entropy here, so a barrier from the separate reactants probably grows too fast with temperature, by roughly 15 kJ/mol in 100 K, and these rates give no reliable activation energy."}, "known_errors": "These calculations missed their check against measurements, in every method. On 31 measured rates of molecules in water, ωB97M-V's barriers are 13 kJ/mol (17%) off on average, which is over a hundredfold in rate. It orders 49 of 53 clearly different pairs of molecules' rates rightly, but its differences are about as far off as the measured ones are large. Against 19 etch rates of Si, Ge and their compounds, each taken as one site's barrier, it's 27 kJ/mol (30%) off, and orders only 16 of 21 clear pairs rightly, so it doesn't predict selectivities. Its 22 activation energies are 30 kJ/mol (51%) too low on average. No molecule tested an oxidation, fluoride's attack on Si, or any bond of Si or Ge but Si–O, and nothing tested HfO₂, ZrO₂, a low-k film or any III–V compound but AlN. For Si–N bonds, ωB97M-V's barriers are 38 kJ/mol (40%) too low on average against six etch rates of silicon nitride, and they wrongly make it faster than silica in dilute HF. In our own tests, three new searches in place of the one, with an earlier and less thorough way of following them up, moved 102 barriers by 4 kJ/mol (6%) on average, 13 of them by over 10, and by at most 26. Converging and vibrating the structures again in a triple-zeta basis on every atom moved 21 smaller cases' barriers by 1.2 kJ/mol (1.4%) on average, and by at most 4. The forces leave out the grid's response. Adding it, on a finer grid, moved 34 structures' free energies by 0.3 kJ/mol on average (0.4% of a typical barrier), and by at most 3.", "separate_reactants": {"about": "The zero of every level is the cluster alone at 1 mol/L, and the etchant together with its waters at 1 mol/L, each in the continuum. That leaves out the coming together of HSO₄⁻ and H₃O⁺ from a dilute bath, whose free energy is +21 kJ/mol by ωB97M-V at 1 mol/L, from three waters round each.", "cluster": {"centre": "Si2", "centre's_charge": 1.76, "centre's_neighbours": [{"atoms": "Si2–N1", "group": "NH₂, which leaves", "length_ang": 1.716, "bond_order": 0.82, "charge": -1.05, "hydrogen_bonds_accepted": 0}, {"atoms": "Si2–N3", "group": "NH(Si)", "length_ang": 1.729, "bond_order": 0.73, "charge": -1.2, "hydrogen_bonds_accepted": 0, "angle_from_the_leaving_atom": 116}, {"atoms": "Si2–N5", "group": "NH(Si)", "length_ang": 1.72, "bond_order": 0.76, "charge": -1.19, "hydrogen_bonds_accepted": 0, "angle_from_the_leaving_atom": 109}, {"atoms": "Si2–N7", "group": "NH(Si)", "length_ang": 1.724, "bond_order": 0.75, "charge": -1.2, "hydrogen_bonds_accepted": 0, "angle_from_the_leaving_atom": 110}], "highest_filled_eV": -9.426, "lowest_empty_eV": 0.859}, "etchant_with_its_waters": {"molecules": "HSO₄⁻ + H₃O⁺ + 2 H₂O", "highest_filled_eV": -10.471, "imaginary_modes_counted_as_real_per_cm": ["7i"]}}, "mechanism": "associative: the centre takes a new group, and the bond breaks afterwards", "lowest_path_found": [{"point": "the reactants' complex", "molecules": "Si₄H₁₅N₄⁺ + HSO₄⁻ + 3 H₂O", "free_energy_at_25_C_kJ_per_mol": {"ωB97M-V": -32.6, "PBE0-D3(BJ)": -38.4, "r²SCAN-D4": -32.5, "LC-ωPBE-D3(BJ)": -36.3, "ωB97M-V in C-PCM": -42.5}, "energy_without_thermal_terms_by_ωB97M-V_kJ_per_mol": -99.1, "centre": "Si3", "centre's_charge": 1.78, "centre's_neighbours": [{"atoms": "Si3–N8", "group": "NH₃, which leaves", "length_ang": 1.833, "bond_order": 0.56, "charge": -0.8, "hydrogen_bonds_accepted": 0}, {"atoms": "Si3–N2", "group": "NH(Si)", "length_ang": 1.697, "bond_order": 0.83, "charge": -1.19, "hydrogen_bonds_accepted": 0, "angle_from_the_leaving_atom": 108}, {"atoms": "Si3–N4", "group": "NH(Si)", "length_ang": 1.693, "bond_order": 0.82, "charge": -1.2, "hydrogen_bonds_accepted": 0, "angle_from_the_leaving_atom": 105}, {"atoms": "Si3–N6", "group": "NH(Si)", "length_ang": 1.699, "bond_order": 0.81, "charge": -1.19, "hydrogen_bonds_accepted": 0, "angle_from_the_leaving_atom": 107}]}, {"point": "saddle 1", "what": "Between the two ends of its descents, Si3–O9 forms and H36 moves from O13 to O15.", "unstable_mode_per_cm": "390i", "that_mode_mostly_changes": ["O15–H36", "O13–H36"], "free_energy_at_25_C_kJ_per_mol": {"ωB97M-V": -10.0, "PBE0-D3(BJ)": -4.2, "r²SCAN-D4": -7.2, "LC-ωPBE-D3(BJ)": -10.7, "ωB97M-V in C-PCM": -21.0}, "energy_without_thermal_terms_by_ωB97M-V_kJ_per_mol": -77.7, "note": "By ωB97M-V, with the thermal terms, it lies under a neighbouring minimum, and so is no barrier from that side.", "centre": "Si3", "centre's_charge": 1.71, "centre's_neighbours": [{"atoms": "Si3–N8", "group": "NH₃, which leaves", "length_ang": 1.96, "bond_order": 0.45, "charge": -0.76, "hydrogen_bonds_accepted": 0}, {"atoms": "Si3–N2", "group": "NH(Si)", "length_ang": 1.721, "bond_order": 0.81, "charge": -1.17, "hydrogen_bonds_accepted": 0, "angle_from_the_leaving_atom": 92}, {"atoms": "Si3–N4", "group": "NH(Si)", "length_ang": 1.728, "bond_order": 0.75, "charge": -1.2, "hydrogen_bonds_accepted": 0, "angle_from_the_leaving_atom": 93}, {"atoms": "Si3–N6", "group": "NH(Si)", "length_ang": 1.723, "bond_order": 0.78, "charge": -1.17, "hydrogen_bonds_accepted": 0, "angle_from_the_leaving_atom": 92}, {"atoms": "Si3–O9", "group": "O(S)", "length_ang": 2.047, "bond_order": 0.31, "charge": -0.91, "hydrogen_bonds_accepted": 0, "angle_from_the_leaving_atom": 174}], "other_changing_bonds": [{"atoms": "O13–H36", "length_ang": 1.137, "bond_order": 0.5}, {"atoms": "O15–H36", "length_ang": 1.299, "bond_order": 0.34}]}, {"point": "intermediate 1", "what": "an adduct", "molecules": "Si₄H₁₅N₄SO₄⁻ + H₃O⁺ + 2 H₂O", "free_energy_at_25_C_kJ_per_mol": {"ωB97M-V": -8.7, "PBE0-D3(BJ)": -14.5, "r²SCAN-D4": -12.9, "LC-ωPBE-D3(BJ)": -17.5, "ωB97M-V in C-PCM": -1.3}, "energy_without_thermal_terms_by_ωB97M-V_kJ_per_mol": -97.4, "centre": "Si3", "centre's_charge": 1.7, "centre's_neighbours": [{"atoms": "Si3–N8", "group": "NH₃, which leaves", "length_ang": 2.018, "bond_order": 0.42, "charge": -0.76, "hydrogen_bonds_accepted": 0}, {"atoms": "Si3–N2", "group": "NH(Si)", "length_ang": 1.766, "bond_order": 0.72, "charge": -1.13, "hydrogen_bonds_accepted": 1, "angle_from_the_leaving_atom": 88}, {"atoms": "Si3–N4", "group": "NH(Si)", "length_ang": 1.725, "bond_order": 0.79, "charge": -1.17, "hydrogen_bonds_accepted": 0, "angle_from_the_leaving_atom": 89}, {"atoms": "Si3–N6", "group": "NH(Si)", "length_ang": 1.76, "bond_order": 0.72, "charge": -1.17, "hydrogen_bonds_accepted": 1, "angle_from_the_leaving_atom": 89}, {"atoms": "Si3–O9", "group": "O(S)", "length_ang": 1.837, "bond_order": 0.46, "charge": -0.93, "hydrogen_bonds_accepted": 0, "angle_from_the_leaving_atom": 175}]}, {"point": "saddle 2", "what": "Between the two ends of its descents, H31 moves from O14 to N6 and H38 moves from O16 to O14.", "unstable_mode_per_cm": "256i", "that_mode_mostly_changes": ["N6–H31", "O14–H31", "O16–H38"], "free_energy_at_25_C_kJ_per_mol": {"ωB97M-V": -1.5, "PBE0-D3(BJ)": -8.6, "r²SCAN-D4": -8.8, "LC-ωPBE-D3(BJ)": -11.7, "ωB97M-V in C-PCM": 7.5}, "energy_without_thermal_terms_by_ωB97M-V_kJ_per_mol": -86.6, "centre": "Si3", "centre's_charge": 1.7, "centre's_neighbours": [{"atoms": "Si3–N8", "group": "NH₃, which leaves", "length_ang": 2.016, "bond_order": 0.42, "charge": -0.76, "hydrogen_bonds_accepted": 0}, {"atoms": "Si3–N2", "group": "NH(Si)", "length_ang": 1.745, "bond_order": 0.77, "charge": -1.15, "hydrogen_bonds_accepted": 1, "angle_from_the_leaving_atom": 89}, {"atoms": "Si3–N4", "group": "NH(Si)", "length_ang": 1.724, "bond_order": 0.79, "charge": -1.17, "hydrogen_bonds_accepted": 0, "angle_from_the_leaving_atom": 89}, {"atoms": "Si3–N6", "group": "NH(Si)", "length_ang": 1.792, "bond_order": 0.66, "charge": -1.11, "hydrogen_bonds_accepted": 1, "angle_from_the_leaving_atom": 88}, {"atoms": "Si3–O9", "group": "O(S)", "length_ang": 1.828, "bond_order": 0.47, "charge": -0.94, "hydrogen_bonds_accepted": 0, "angle_from_the_leaving_atom": 177}], "other_changing_bonds": [{"atoms": "N6–H31", "length_ang": 1.464, "bond_order": 0.28}, {"atoms": "O14–H31", "length_ang": 1.104, "bond_order": 0.55}, {"atoms": "O14–H38", "length_ang": 1.063, "bond_order": 0.59}, {"atoms": "O16–H38", "length_ang": 1.439, "bond_order": 0.24}]}, {"point": "intermediate 2", "what": "an adduct", "molecules": "Si₄H₁₆N₄SO₄ + 3 H₂O", "free_energy_at_25_C_kJ_per_mol": {"ωB97M-V": -41.9, "PBE0-D3(BJ)": -38.3, "r²SCAN-D4": -36.5, "LC-ωPBE-D3(BJ)": -47.2, "ωB97M-V in C-PCM": -47.3}, "energy_without_thermal_terms_by_ωB97M-V_kJ_per_mol": -130.9, "centre": "Si3", "centre's_charge": 1.7, "centre's_neighbours": [{"atoms": "Si3–N8", "group": "NH₃, which leaves", "length_ang": 1.976, "bond_order": 0.45, "charge": -0.76, "hydrogen_bonds_accepted": 0}, {"atoms": "Si3–N2", "group": "NH(Si)", "length_ang": 1.713, "bond_order": 0.83, "charge": -1.17, "hydrogen_bonds_accepted": 0, "angle_from_the_leaving_atom": 92}, {"atoms": "Si3–N4", "group": "NH₂(Si)", "length_ang": 1.871, "bond_order": 0.53, "charge": -0.95, "hydrogen_bonds_accepted": 0, "angle_from_the_leaving_atom": 86}, {"atoms": "Si3–N6", "group": "NH(Si)", "length_ang": 1.716, "bond_order": 0.81, "charge": -1.17, "hydrogen_bonds_accepted": 0, "angle_from_the_leaving_atom": 91}, {"atoms": "Si3–O13", "group": "O(S)", "length_ang": 1.813, "bond_order": 0.49, "charge": -0.94, "hydrogen_bonds_accepted": 0, "angle_from_the_leaving_atom": 173}]}, {"point": "saddle 3", "what": "Between the two ends of its descents, Si3–N8 breaks.", "unstable_mode_per_cm": "59i", "that_mode_mostly_changes": ["Si3–N8"], "free_energy_at_25_C_kJ_per_mol": {"ωB97M-V": -17.7, "PBE0-D3(BJ)": -12.4, "r²SCAN-D4": -12.2, "LC-ωPBE-D3(BJ)": -16.5, "ωB97M-V in C-PCM": -30.5}, "energy_without_thermal_terms_by_ωB97M-V_kJ_per_mol": -80.1, "centre": "Si3", "centre's_charge": 1.78, "centre's_neighbours": [{"atoms": "Si3–N8", "group": "NH₃, which leaves", "length_ang": 3.114, "bond_order": 0.05, "charge": -0.87, "hydrogen_bonds_accepted": 0}, {"atoms": "Si3–N2", "group": "NH(Si)", "length_ang": 1.685, "bond_order": 0.84, "charge": -1.18, "hydrogen_bonds_accepted": 0, "angle_from_the_leaving_atom": 72}, {"atoms": "Si3–N4", "group": "NH₂(Si)", "length_ang": 1.818, "bond_order": 0.59, "charge": -0.96, "hydrogen_bonds_accepted": 0, "angle_from_the_leaving_atom": 76}, {"atoms": "Si3–N6", "group": "NH(Si)", "length_ang": 1.68, "bond_order": 0.86, "charge": -1.18, "hydrogen_bonds_accepted": 0, "angle_from_the_leaving_atom": 79}, {"atoms": "Si3–O13", "group": "O(S)", "length_ang": 1.678, "bond_order": 0.66, "charge": -0.94, "hydrogen_bonds_accepted": 0, "angle_from_the_leaving_atom": 169}]}, {"point": "the products' complex", "molecules": "Si₄H₁₂N₃SO₄⁻ + NH₄⁺ + 3 H₂O", "free_energy_at_25_C_kJ_per_mol": {"ωB97M-V": -90.6, "PBE0-D3(BJ)": -89.2, "r²SCAN-D4": -87.9, "LC-ωPBE-D3(BJ)": -91.5, "ωB97M-V in C-PCM": -103.6}, "energy_without_thermal_terms_by_ωB97M-V_kJ_per_mol": -155.4, "centre": "Si3", "centre's_charge": 1.78, "centre's_neighbours": [{"atoms": "Si3–N8", "group": "NH₄, which leaves", "length_ang": 3.75, "bond_order": 0, "charge": -0.6, "hydrogen_bonds_accepted": 0}, {"atoms": "Si3–N2", "group": "NH(Si)", "length_ang": 1.703, "bond_order": 0.79, "charge": -1.19, "hydrogen_bonds_accepted": 0}, {"atoms": "Si3–N4", "group": "NH(Si)", "length_ang": 1.704, "bond_order": 0.79, "charge": -1.19, "hydrogen_bonds_accepted": 0}, {"atoms": "Si3–N6", "group": "NH(Si)", "length_ang": 1.707, "bond_order": 0.79, "charge": -1.19, "hydrogen_bonds_accepted": 1}, {"atoms": "Si3–O13", "group": "O(S)", "length_ang": 1.685, "bond_order": 0.64, "charge": -0.94, "hydrogen_bonds_accepted": 0}]}], "barrier": {"at_25_C_kJ_per_mol": {"ωB97M-V": 31.1, "PBE0-D3(BJ)": 34.2, "r²SCAN-D4": 25.3, "LC-ωPBE-D3(BJ)": 30.7, "ωB97M-V in C-PCM": 50.0}, "range_over_the_methods_kJ_per_mol": 24.7, "that_range_as_percent_of_ωB97M-V's_barrier": 79, "by_ωB97M-V_it_runs": "from the reactants' complex to saddle 2", "its_parts_by_ωB97M-V_kJ_per_mol": {"energy_in_a_vacuum": 113.8, "the_continuum": -101.2, "zero_point_energy": 5.9, "thermal_enthalpy": -9.0, "minus_T_times_entropy": 21.7}, "the_same_rise_by_the_structures'_B3LYP-D4_kJ_per_mol": 36.7}, "rates": [{"celsius": 25, "barrier_by_ωB97M-V_kJ_per_mol": 31.1, "log10_of_the_rate_per_second_with_1_mol_per_L_of_etchant_with_its_parts_together": {"ωB97M-V": 7.3, "PBE0-D3(BJ)": 6.8, "r²SCAN-D4": 8.4, "LC-ωPBE-D3(BJ)": 7.4, "ωB97M-V in C-PCM": 4.0}}, {"celsius": 80, "barrier_by_ωB97M-V_kJ_per_mol": 33.9, "log10_of_the_rate_per_second_with_1_mol_per_L_of_etchant_with_its_parts_together": {"ωB97M-V": 7.8, "PBE0-D3(BJ)": 7.7, "r²SCAN-D4": 9.0, "LC-ωPBE-D3(BJ)": 8.6, "ωB97M-V in C-PCM": 5.1}}, {"celsius": 160, "barrier_by_ωB97M-V_kJ_per_mol": 38.0, "log10_of_the_rate_per_second_with_1_mol_per_L_of_etchant_with_its_parts_together": {"ωB97M-V": 8.4, "PBE0-D3(BJ)": 8.5, "r²SCAN-D4": 9.3, "LC-ωPBE-D3(BJ)": 9.2, "ωB97M-V in C-PCM": 6.1}}], "another_path": {"mechanism": "associative: the centre takes a new group, and the bond breaks afterwards", "points": ["the reactants' complex", {"point": "held point 1", "what": "No lower saddle was found for this part, in which Si3–O13 forms. In its place this is the structure relaxed with Si3–O13 held apart, from which DFT falls to the bonded side when it's let go.", "force_left_on_that_bond_eV_per_ang": 0.05, "free_energy_at_25_C_kJ_per_mol": {"ωB97M-V": 18.2, "PBE0-D3(BJ)": 18.1, "r²SCAN-D4": 19.7, "LC-ωPBE-D3(BJ)": 13.0, "ωB97M-V in C-PCM": 21.0}, "energy_without_thermal_terms_by_ωB97M-V_kJ_per_mol": -57.8, "centre": "Si3", "centre's_charge": 1.78, "centre's_neighbours": [{"atoms": "Si3–N8", "group": "NH₃, which leaves", "length_ang": 1.84, "bond_order": 0.57, "charge": -0.78, "hydrogen_bonds_accepted": 0}, {"atoms": "Si3–N2", "group": "NH(Si)", "length_ang": 1.678, "bond_order": 0.89, "charge": -1.17, "hydrogen_bonds_accepted": 0, "angle_from_the_leaving_atom": 106}, {"atoms": "Si3–N4", "group": "NH₂(Si)", "length_ang": 1.794, "bond_order": 0.63, "charge": -0.99, "hydrogen_bonds_accepted": 0, "angle_from_the_leaving_atom": 99}, {"atoms": "Si3–N6", "group": "NH(Si)", "length_ang": 1.671, "bond_order": 0.9, "charge": -1.16, "hydrogen_bonds_accepted": 0, "angle_from_the_leaving_atom": 109}, {"atoms": "Si3–O13", "group": "O(S)", "length_ang": 3.368, "bond_order": 0, "charge": -1.07, "hydrogen_bonds_accepted": 0, "angle_from_the_leaving_atom": 167}]}, "intermediate 2", "saddle 3", "the products' complex"], "barrier_at_25_C_kJ_per_mol": {"ωB97M-V": 72.9, "PBE0-D3(BJ)": 62.7, "r²SCAN-D4": 65.9, "LC-ωPBE-D3(BJ)": 74.4, "ωB97M-V in C-PCM": 77.8}}, "other_minima": [{"point": "intermediate 3", "what": "an adduct", "molecules": "Si₄H₁₈N₄SO₅ + 2 H₂O", "free_energy_at_25_C_kJ_per_mol": {"ωB97M-V": -54.7, "PBE0-D3(BJ)": -44.6, "r²SCAN-D4": -46.2, "LC-ωPBE-D3(BJ)": -61.3, "ωB97M-V in C-PCM": -56.8}, "energy_without_thermal_terms_by_ωB97M-V_kJ_per_mol": -152.9, "centre": "Si3", "centre's_charge": 1.7, "centre's_neighbours": [{"atoms": "Si3–N8", "group": "NH₃, which leaves", "length_ang": 1.954, "bond_order": 0.47, "charge": -0.75, "hydrogen_bonds_accepted": 0}, {"atoms": "Si3–N2", "group": "NH(Si)", "length_ang": 1.77, "bond_order": 0.67, "charge": -1.18, "hydrogen_bonds_accepted": 0, "angle_from_the_leaving_atom": 94}, {"atoms": "Si3–N4", "group": "NH₂(Si)", "length_ang": 2.03, "bond_order": 0.43, "charge": -0.92, "hydrogen_bonds_accepted": 0, "angle_from_the_leaving_atom": 87}, {"atoms": "Si3–N6", "group": "NH₂(Si)", "length_ang": 1.976, "bond_order": 0.45, "charge": -0.92, "hydrogen_bonds_accepted": 0, "angle_from_the_leaving_atom": 171}, {"atoms": "Si3–O12", "group": "O(S)", "length_ang": 1.812, "bond_order": 0.49, "charge": -0.94, "hydrogen_bonds_accepted": 0, "angle_from_the_leaving_atom": 85}, {"atoms": "Si3–O16", "group": "OH", "length_ang": 1.711, "bond_order": 0.63, "charge": -0.92, "hydrogen_bonds_accepted": 0, "angle_from_the_leaving_atom": 94}]}], "ways_into_side_wells": [{"from": "the reactants' complex", "to": "an adduct", "point": "saddle 4", "what": "Between the two ends of its descents, Si3–O16 forms.", "unstable_mode_per_cm": "62i", "that_mode_mostly_changes": ["Si3–O16"], "free_energy_at_25_C_kJ_per_mol": {"ωB97M-V": 8.0, "PBE0-D3(BJ)": 12.1, "r²SCAN-D4": 12.1, "LC-ωPBE-D3(BJ)": 9.5, "ωB97M-V in C-PCM": 1.2}, "energy_without_thermal_terms_by_ωB97M-V_kJ_per_mol": -72.3, "centre": "Si3", "centre's_charge": 1.73, "centre's_neighbours": [{"atoms": "Si3–N8", "group": "NH₃, which leaves", "length_ang": 1.902, "bond_order": 0.51, "charge": -0.76, "hydrogen_bonds_accepted": 0}, {"atoms": "Si3–N2", "group": "NH(Si)", "length_ang": 1.703, "bond_order": 0.83, "charge": -1.17, "hydrogen_bonds_accepted": 0, "angle_from_the_leaving_atom": 97}, {"atoms": "Si3–N4", "group": "NH(Si)", "length_ang": 1.7, "bond_order": 0.81, "charge": -1.19, "hydrogen_bonds_accepted": 0, "angle_from_the_leaving_atom": 99}, {"atoms": "Si3–N6", "group": "NH(Si)", "length_ang": 1.735, "bond_order": 0.77, "charge": -1.15, "hydrogen_bonds_accepted": 1, "angle_from_the_leaving_atom": 97}, {"atoms": "Si3–O16", "group": "OH₂", "length_ang": 2.449, "bond_order": 0.15, "charge": -0.74, "hydrogen_bonds_accepted": 0, "angle_from_the_leaving_atom": 176}]}, {"from": "an adduct", "to": "an adduct", "point": "saddle 5", "what": "Between the two ends of its descents, H32 moves from O12 to N6 and H35 moves from O16 to O13.", "unstable_mode_per_cm": "746i", "that_mode_mostly_changes": ["N6–H32", "O12–H32"], "free_energy_at_25_C_kJ_per_mol": {"ωB97M-V": 6.1, "PBE0-D3(BJ)": 1.2, "r²SCAN-D4": -0.3, "LC-ωPBE-D3(BJ)": -1.2, "ωB97M-V in C-PCM": 3.8}, "energy_without_thermal_terms_by_ωB97M-V_kJ_per_mol": -66.0, "centre": "Si3", "centre's_charge": 1.71, "centre's_neighbours": [{"atoms": "Si3–N8", "group": "NH₃, which leaves", "length_ang": 1.953, "bond_order": 0.48, "charge": -0.77, "hydrogen_bonds_accepted": 0}, {"atoms": "Si3–N2", "group": "NH(Si)", "length_ang": 1.714, "bond_order": 0.82, "charge": -1.17, "hydrogen_bonds_accepted": 0, "angle_from_the_leaving_atom": 94}, {"atoms": "Si3–N4", "group": "NH(Si)", "length_ang": 1.721, "bond_order": 0.8, "charge": -1.17, "hydrogen_bonds_accepted": 0, "angle_from_the_leaving_atom": 92}, {"atoms": "Si3–N6", "group": "NH(Si)", "length_ang": 1.791, "bond_order": 0.65, "charge": -1.1, "hydrogen_bonds_accepted": 1, "angle_from_the_leaving_atom": 91}, {"atoms": "Si3–O16", "group": "OH₂", "length_ang": 1.976, "bond_order": 0.36, "charge": -0.69, "hydrogen_bonds_accepted": 0, "angle_from_the_leaving_atom": 179}], "other_changing_bonds": [{"atoms": "N6–H32", "length_ang": 1.38, "bond_order": 0.34}, {"atoms": "O12–H32", "length_ang": 1.15, "bond_order": 0.5}, {"atoms": "O13–H35", "length_ang": 1.527, "bond_order": 0.18}, {"atoms": "O16–H35", "length_ang": 1.023, "bond_order": 0.65}]}, {"from": "an adduct", "to": "an adduct", "point": "saddle 6", "what": "Between the two ends of its descents, H31 moves from O14 to N4 and H35 moves from O9 to O14.", "unstable_mode_per_cm": "734i", "that_mode_mostly_changes": ["N4–H31", "O14–H31"], "free_energy_at_25_C_kJ_per_mol": {"ωB97M-V": -11.4, "PBE0-D3(BJ)": -18.4, "r²SCAN-D4": -21.5, "LC-ωPBE-D3(BJ)": -22.7, "ωB97M-V in C-PCM": -3.9}, "energy_without_thermal_terms_by_ωB97M-V_kJ_per_mol": -85.1, "centre": "Si3", "centre's_charge": 1.73, "centre's_neighbours": [{"atoms": "Si3–N8", "group": "NH₃, which leaves", "length_ang": 1.963, "bond_order": 0.47, "charge": -0.77, "hydrogen_bonds_accepted": 0}, {"atoms": "Si3–N2", "group": "NH(Si)", "length_ang": 1.721, "bond_order": 0.81, "charge": -1.17, "hydrogen_bonds_accepted": 0, "angle_from_the_leaving_atom": 93}, {"atoms": "Si3–N4", "group": "NH(Si)", "length_ang": 1.801, "bond_order": 0.63, "charge": -1.08, "hydrogen_bonds_accepted": 1, "angle_from_the_leaving_atom": 90}, {"atoms": "Si3–N6", "group": "NH₂(Si)", "length_ang": 2.014, "bond_order": 0.42, "charge": -0.92, "hydrogen_bonds_accepted": 0, "angle_from_the_leaving_atom": 177}, {"atoms": "Si3–O16", "group": "OH", "length_ang": 1.643, "bond_order": 0.77, "charge": -0.91, "hydrogen_bonds_accepted": 0, "angle_from_the_leaving_atom": 92}], "other_changing_bonds": [{"atoms": "N4–H31", "length_ang": 1.373, "bond_order": 0.35}, {"atoms": "O9–H35", "length_ang": 1.492, "bond_order": 0.21}, {"atoms": "O14–H31", "length_ang": 1.159, "bond_order": 0.48}, {"atoms": "O14–H35", "length_ang": 1.04, "bond_order": 0.62}]}, {"from": "an adduct", "to": "intermediate 3", "point": "saddle 7", "what": "Between the two ends of its descents, Si3–O12 forms.", "unstable_mode_per_cm": "75i", "that_mode_mostly_changes": ["Si3–O12"], "free_energy_at_25_C_kJ_per_mol": {"ωB97M-V": -8.0, "PBE0-D3(BJ)": -3.5, "r²SCAN-D4": -4.6, "LC-ωPBE-D3(BJ)": -15.5, "ωB97M-V in C-PCM": -3.8}, "energy_without_thermal_terms_by_ωB97M-V_kJ_per_mol": -94.6, "centre": "Si3", "centre's_charge": 1.73, "centre's_neighbours": [{"atoms": "Si3–N8", "group": "NH₃, which leaves", "length_ang": 1.956, "bond_order": 0.48, "charge": -0.76, "hydrogen_bonds_accepted": 0}, {"atoms": "Si3–N2", "group": "NH(Si)", "length_ang": 1.716, "bond_order": 0.79, "charge": -1.18, "hydrogen_bonds_accepted": 0, "angle_from_the_leaving_atom": 97}, {"atoms": "Si3–N4", "group": "NH₂(Si)", "length_ang": 1.887, "bond_order": 0.55, "charge": -0.94, "hydrogen_bonds_accepted": 0, "angle_from_the_leaving_atom": 85}, {"atoms": "Si3–N6", "group": "NH₂(Si)", "length_ang": 1.958, "bond_order": 0.48, "charge": -0.92, "hydrogen_bonds_accepted": 0, "angle_from_the_leaving_atom": 166}, {"atoms": "Si3–O12", "group": "O(S)", "length_ang": 2.736, "bond_order": 0.09, "charge": -1.05, "hydrogen_bonds_accepted": 0, "angle_from_the_leaving_atom": 84}, {"atoms": "Si3–O16", "group": "OH", "length_ang": 1.668, "bond_order": 0.71, "charge": -0.89, "hydrogen_bonds_accepted": 0, "angle_from_the_leaving_atom": 89}], "other_imaginary_modes_counted_as_real_per_cm": ["56i", "54i"]}], "net_reaction": {"about": "That bond's reaction with the neutral reagent, between separate molecules in the continuum with no explicit water, each at 1 mol/L but for water, which is pure. The form of O=S(=O)(O)O[Si](N[SiH3])(N[SiH3])N[SiH3] that is used has NH₂(Si)(Si) and O(S) in place of the named form's NH(Si)(Si) and OH(S), since none was found that is clearly lower by ωB97M-V. Against eight measured equilibria, ωB97M-V's net reactions are 28 kJ/mol (109%) too favourable for the four in which HF replaces a borate's OH, and 6 (47%) off on average for the rest.", "smiles": "N[Si](N[SiH3])(N[SiH3])N[SiH3] + O=S(=O)(O)O >> N + O=S(=O)(O)O[Si](N[SiH3])(N[SiH3])N[SiH3]", "free_energy_at_25_C_kJ_per_mol": {"ωB97M-V": -76.6, "PBE0-D3(BJ)": -77.1, "r²SCAN-D4": -78.1, "LC-ωPBE-D3(BJ)": -81.8, "CCSD(T)": -78.2, "ωB97M-V in C-PCM": -69.5}, "energy_without_thermal_terms_by_ωB97M-V_kJ_per_mol": -91.1}, "other_saddles_or_held_points": {"about": "These are the structures' own B3LYP-D4 energies, with no thermal terms, above the reactants' complex. None is on the paths above.", "list": [{"between": ["an adduct", "an adduct"], "is_a_saddle": true, "energy_kJ_per_mol": 27.1, "changing_bonds_ang": ["O–H 1.48", "O–H 1.04", "O–H 1.17", "O–H 1.24"]}, {"between": ["the products' complex", "intermediate 1"], "is_a_saddle": true, "energy_kJ_per_mol": 30.1, "changing_bonds_ang": ["Si–N 2.60"]}, {"between": ["the products' complex", "intermediate 3"], "is_a_saddle": true, "energy_kJ_per_mol": 36.2, "changing_bonds_ang": ["Si–N 2.84", "N–H 2.08"]}, {"between": ["an adduct", "an adduct"], "is_a_saddle": true, "energy_kJ_per_mol": 44.5, "changing_bonds_ang": ["N–H 1.29", "O–H 1.23"]}]}, "starts_in_the_search": 9513, "series": ["Si–NH₂, with NH₂ or NHSiH₃ on the centre, in which what changes is the number of NHSiH₃ groups on the centre", "Si(NHSiH₃)₃–NH₂ with each etchant"], "structures_ang": {"the separate cluster": ["N -1.683 1.967 0.838", "Si -0.598 0.756 0.290", "N 0.693 1.296 -0.725", "Si 1.184 0.576 -2.216", "N 0.126 0.011 1.661", "Si 1.791 -0.418 1.836", "N -1.451 -0.433 -0.621", "Si -1.485 -2.130 -0.303", "H -1.323 2.717 1.427", "H -2.371 2.342 0.186", "H 1.184 2.150 -0.459", "H 2.419 1.266 -2.667", "H 1.474 -0.873 -2.068", "H 0.166 0.707 -3.294", "H -0.473 -0.176 2.466", "H 2.691 0.764 1.925", "H 2.274 -1.250 0.705", "H 1.926 -1.196 3.094", "H -2.026 -0.116 -1.403", "H -2.265 -2.776 -1.390", "H -2.129 -2.464 0.996", "H -0.123 -2.722 -0.276"], "the reactants' complex": ["Si -1.819 0.560 3.871", "N -1.678 0.348 2.150", "Si -0.355 0.768 1.174", "N 0.441 -0.555 0.480", "Si 0.519 -2.172 1.098", "N 0.719 1.778 2.019", "Si 2.424 1.501 2.225", "N -0.999 1.730 -0.247", "O 1.839 -0.105 -2.078", "S 1.571 1.106 -2.870", "O 0.326 0.769 -3.797", "O 2.627 1.431 -3.808", "O 1.174 2.224 -2.010", "O 0.996 -2.663 -2.702", "O -1.665 -2.506 -2.170", "O -1.823 0.140 -2.448", "H -3.117 -0.027 4.279", "H -0.719 -0.121 4.599", "H -1.787 1.996 4.248", "H -2.457 -0.141 1.704", "H 0.950 -0.396 -0.401", "H 1.754 -2.810 0.583", "H 0.547 -2.140 2.580", "H -0.644 -3.004 0.687", "H 0.363 2.655 2.404", "H 3.156 1.529 0.934", "H 2.938 2.583 3.098", "H 2.680 0.187 2.863", "H -0.216 2.100 -0.826", "H -1.578 2.529 0.037", "H 1.346 -1.766 -2.499", "H -0.506 0.526 -3.262", "H -0.692 -2.636 -2.317", "H 1.516 -3.267 -2.151", "H -1.829 -0.852 -2.321", "H -1.826 -2.802 -1.261", "H -1.554 1.149 -0.912", "H -2.622 0.353 -2.954"], "saddle 1": ["Si 1.509 2.155 -2.154", "N 1.095 0.501 -2.458", "Si 0.984 -0.837 -1.380", "N -0.580 -1.439 -0.962", "Si -0.922 -2.893 -0.100", "N 2.328 -1.475 -0.511", "Si 3.099 -0.945 0.947", "N 1.222 -2.127 -2.836", "O 0.937 0.588 0.087", "S -0.134 1.059 1.021", "O 0.274 2.320 1.628", "O -0.482 0.037 1.999", "O -1.350 1.306 0.107", "O -1.994 3.594 2.886", "O -3.379 1.850 1.340", "O -3.168 -0.535 2.619", "H 1.780 2.749 -3.492", "H 2.734 2.313 -1.332", "H 0.427 2.953 -1.529", "H 1.087 0.272 -3.451", "H -1.298 -0.719 -0.871", "H -0.271 -4.035 -0.797", "H -0.438 -2.918 1.306", "H -2.392 -3.098 -0.082", "H 2.825 -2.244 -0.958", "H 2.224 -1.001 2.141", "H 3.681 0.418 0.863", "H 4.223 -1.896 1.167", "H 2.122 -2.035 -3.322", "H 1.162 -3.101 -2.521", "H 0.490 -2.018 -3.546", "H -3.494 -1.280 2.090", "H -2.072 4.529 2.639", "H -1.130 3.306 2.523", "H -2.208 -0.486 2.422", "H -2.308 1.566 0.662", "H -3.521 1.024 1.874", "H -3.062 2.544 1.978"], "intermediate 1": ["Si 0.273 -2.864 0.442", "N 1.028 -1.277 0.374", "Si 0.467 -0.012 -0.724", "N 0.547 -0.186 -2.438", "Si -0.605 -0.891 -3.523", "N -0.088 1.507 -0.031", "Si -0.267 2.963 -0.971", "N 2.343 0.731 -0.731", "O -1.180 -0.823 -0.721", "S -2.612 -0.459 -0.223", "O -2.449 0.152 1.116", "O -3.338 -1.723 -0.173", "O -3.178 0.502 -1.164", "O 1.240 2.118 2.382", "O -1.561 -0.684 3.489", "O 0.887 -0.356 2.925", "H 1.285 -3.744 1.084", "H -0.933 -2.855 1.296", "H -0.052 -3.433 -0.885", "H 2.045 -1.370 0.418", "H 1.411 0.092 -2.900", "H -1.881 -0.143 -3.606", "H -0.924 -2.309 -3.223", "H 0.031 -0.847 -4.867", "H -0.919 1.354 0.554", "H -1.247 2.853 -2.081", "H 1.051 3.308 -1.561", "H -0.704 4.052 -0.065", "H 2.652 0.975 0.215", "H 2.433 1.588 -1.286", "H 0.857 2.011 1.468", "H -1.959 -0.479 2.602", "H -0.102 -0.489 3.221", "H 2.174 2.345 2.250", "H 0.932 -0.714 1.967", "H -1.756 -1.620 3.655", "H 3.036 0.076 -1.108", "H 1.063 0.652 2.826"], "saddle 2": ["Si 0.227 -2.878 0.480", "N 1.037 -1.338 0.309", "Si 0.493 -0.045 -0.729", "N 0.558 -0.097 -2.450", "Si -0.586 -0.776 -3.561", "N -0.059 1.483 0.029", "Si -0.275 2.922 -0.973", "N 2.367 0.698 -0.701", "O -1.167 -0.809 -0.765", "S -2.593 -0.465 -0.231", "O -2.398 0.140 1.106", "O -3.305 -1.735 -0.174", "O -3.186 0.497 -1.154", "O 1.133 2.031 2.228", "O -1.624 -0.729 3.564", "O 0.996 -0.317 3.049", "H 1.221 -3.771 1.133", "H -0.956 -2.792 1.361", "H -0.167 -3.501 -0.806", "H 2.049 -1.433 0.406", "H 1.421 0.205 -2.901", "H -1.871 -0.041 -3.615", "H -0.883 -2.208 -3.309", "H 0.050 -0.675 -4.903", "H -0.936 1.298 0.542", "H -1.255 2.719 -2.062", "H 1.041 3.272 -1.556", "H -0.739 4.014 -0.085", "H 2.695 0.889 0.252", "H 2.469 1.577 -1.217", "H 0.689 1.846 1.234", "H -1.951 -0.518 2.656", "H 0.054 -0.477 3.332", "H 2.062 2.295 2.109", "H 1.038 -0.725 2.151", "H -1.813 -1.672 3.686", "H 3.044 0.048 -1.114", "H 1.118 1.068 2.677"], "intermediate 2": ["Si -0.381 2.700 -1.284", "N -0.242 0.985 -1.082", "Si 0.827 -0.161 -0.390", "N 0.525 -0.639 1.394", "Si 1.691 -1.819 2.135", "N 2.169 -0.955 -1.106", "Si 2.150 -2.405 -2.066", "N 2.004 1.258 0.321", "O -2.011 -1.659 0.702", "S -1.692 -1.932 -0.714", "O -2.438 -1.043 -1.616", "O -1.819 -3.335 -1.064", "O -0.183 -1.583 -0.885", "O -2.639 1.008 1.610", "O -3.864 1.252 -0.884", "O -0.161 1.954 2.294", "H -1.027 2.956 -2.595", "H -1.202 3.354 -0.234", "H 0.962 3.331 -1.267", "H -1.037 0.520 -1.530", "H 0.425 0.223 1.974", "H 3.029 -1.202 2.061", "H 1.593 -3.065 1.357", "H 1.255 -2.005 3.534", "H 3.075 -0.491 -1.076", "H 3.547 -2.581 -2.543", "H 1.778 -3.616 -1.296", "H 1.271 -2.313 -3.257", "H 2.821 0.885 0.817", "H 2.384 1.862 -0.416", "H -2.453 0.069 1.405", "H -3.382 0.456 -1.200", "H -3.741 1.917 -1.578", "H -3.053 1.326 0.777", "H -0.173 2.227 3.223", "H -0.425 -1.065 1.421", "H 1.516 1.867 0.992", "H -1.098 1.720 2.069"], "saddle 3": ["Si 3.304 -1.188 -1.745", "N 2.305 -0.234 -0.689", "Si 0.632 -0.256 -0.487", "N 0.135 -0.929 1.127", "Si 1.358 -1.969 1.999", "N -0.313 1.104 -0.775", "Si -0.445 1.984 -2.264", "N 1.831 1.759 1.563", "O -0.927 -3.488 -2.271", "S -1.211 -2.131 -1.852", "O -1.939 -2.052 -0.575", "O -1.777 -1.279 -2.880", "O 0.240 -1.521 -1.518", "O -0.911 0.925 2.901", "O -2.562 1.972 1.041", "O -3.856 -0.065 -0.210", "H 4.699 -0.736 -1.536", "H 3.203 -2.635 -1.434", "H 2.936 -0.999 -3.170", "H 2.763 0.479 -0.118", "H -0.210 -0.181 1.796", "H 2.447 -1.084 2.440", "H 1.800 -2.992 1.035", "H 0.624 -2.560 3.135", "H -0.907 1.450 -0.013", "H 0.030 3.383 -2.105", "H 0.405 1.293 -3.261", "H -1.849 2.031 -2.738", "H 1.798 2.642 1.050", "H 1.043 1.772 2.215", "H -1.413 0.461 3.589", "H -3.104 1.271 0.596", "H -3.170 2.699 1.242", "H -1.592 1.341 2.311", "H -4.152 0.200 -1.094", "H -0.717 -1.490 0.930", "H 2.679 1.784 2.133", "H -3.179 -0.760 -0.371"], "the products' complex": ["Si 0.898 2.664 -2.637", "N 0.512 1.116 -1.956", "Si 0.241 0.790 -0.307", "N 0.164 2.249 0.569", "Si 1.293 2.870 1.726", "N 1.435 -0.259 0.317", "Si 3.014 -0.508 -0.363", "N -0.263 -2.900 0.130", "O -3.012 -0.289 -1.722", "S -2.696 0.359 -0.450", "O -3.457 -0.188 0.672", "O -2.712 1.811 -0.524", "O -1.196 -0.071 -0.127", "O -1.959 -1.947 2.218", "O 0.474 -0.876 3.066", "O -1.578 -2.582 -2.336", "H 1.201 2.453 -4.073", "H 2.078 3.268 -1.970", "H -0.224 3.631 -2.523", "H 0.403 0.349 -2.620", "H -2.193 -3.282 -2.601", "H 1.154 2.239 3.067", "H 2.681 2.634 1.261", "H 1.052 4.326 1.872", "H 1.310 -0.511 1.309", "H 2.933 -1.285 -1.625", "H 3.808 -1.273 0.629", "H 3.713 0.767 -0.665", "H -0.772 -2.867 -0.784", "H 0.173 -3.818 0.261", "H -2.515 -2.458 2.825", "H -2.143 -1.794 -2.167", "H 0.330 -0.007 3.468", "H -0.424 -1.198 2.826", "H -0.923 -2.699 0.909", "H -0.698 2.786 0.454", "H 0.461 -2.164 0.129", "H -2.564 -1.334 1.743"], "held point 1": ["Si 2.612 -0.647 -2.309", "N 2.430 0.190 -0.780", "Si 1.065 0.607 0.102", "N 0.620 -0.582 1.369", "Si 1.882 -1.758 1.961", "N -0.297 1.062 -0.754", "Si -0.465 1.927 -2.260", "N 1.586 1.999 1.188", "O -1.658 -4.010 -0.696", "S -1.376 -2.563 -0.734", "O -1.456 -2.015 0.682", "O -2.395 -1.865 -1.565", "O -0.014 -2.290 -1.236", "O -0.831 1.483 2.687", "O -2.917 0.156 1.569", "O -3.356 0.629 -1.135", "H 3.779 -0.040 -2.993", "H 2.872 -2.093 -2.126", "H 1.391 -0.444 -3.113", "H 3.325 0.442 -0.350", "H 0.202 -0.046 2.162", "H 3.060 -0.954 2.344", "H 2.170 -2.676 0.849", "H 1.272 -2.437 3.118", "H -1.193 0.805 -0.333", "H 0.891 2.398 -2.630", "H -0.997 1.060 -3.336", "H -1.365 3.090 -2.082", "H 2.428 1.814 1.752", "H 1.772 2.860 0.655", "H -0.989 1.584 3.637", "H -3.228 0.501 0.703", "H -2.459 -0.676 1.304", "H -1.662 1.083 2.311", "H -4.244 0.679 -1.517", "H -0.232 -1.184 1.030", "H 0.811 2.202 1.851", "H -3.035 -0.290 -1.326"], "intermediate 3": ["Si -0.697 -0.533 3.263", "N -0.091 0.134 1.799", "Si 0.348 -0.768 0.340", "N 0.867 -1.762 -1.352", "Si 0.859 -0.903 -2.950", "N 2.237 -0.194 0.430", "Si 2.731 0.548 2.007", "N -1.498 -1.274 -0.053", "O -0.367 2.538 -2.137", "S 0.188 2.142 -0.839", "O -0.602 2.662 0.285", "O 0.047 0.592 -0.819", "O 1.611 2.450 -0.715", "O -3.100 1.209 0.205", "O -2.932 1.520 -2.578", "O 0.672 -2.181 1.248", "H 0.333 -1.217 4.085", "H -1.246 0.590 4.072", "H -1.802 -1.514 3.062", "H -0.368 1.104 1.646", "H 0.268 -2.595 -1.427", "H 1.329 -1.909 -3.933", "H -0.522 -0.509 -3.270", "H 1.821 0.210 -2.892", "H 2.870 -0.980 0.242", "H 4.200 0.734 1.863", "H 2.110 1.866 2.195", "H 2.487 -0.405 3.100", "H -2.111 -0.451 0.098", "H -1.712 -1.607 -0.997", "H 1.798 -2.173 -1.209", "H 2.432 0.502 -0.304", "H -3.487 2.211 -2.969", "H -2.329 1.779 0.398", "H -3.207 1.305 -0.768", "H -2.036 1.921 -2.512", "H -1.817 -2.007 0.586", "H 0.712 -3.037 0.803"], "saddle 4": ["Si 3.279 -1.204 -0.404", "N 2.241 -0.007 -1.125", "Si 0.656 0.512 -0.780", "N 0.454 1.578 0.528", "Si 1.698 2.440 1.366", "N -0.752 -0.426 -1.165", "Si -1.149 -1.149 -2.718", "N 0.515 1.754 -2.214", "O -2.142 1.100 1.959", "S -3.285 0.543 1.224", "O -3.036 0.902 -0.313", "O -3.338 -0.917 1.315", "O -4.543 1.198 1.524", "O -0.068 -0.170 3.299", "O -1.337 -2.789 0.797", "O 0.930 -1.194 0.956", "H 4.516 -1.140 -1.233", "H 3.676 -0.904 0.990", "H 2.768 -2.591 -0.499", "H 2.672 0.430 -1.941", "H -0.447 1.530 1.016", "H 2.564 1.573 2.206", "H 1.051 3.447 2.241", "H 2.576 3.123 0.381", "H -0.910 -1.145 -0.448", "H -1.051 -0.105 -3.762", "H -0.230 -2.263 -3.058", "H -2.533 -1.665 -2.633", "H -0.416 2.188 -2.241", "H 1.181 2.526 -2.085", "H -0.374 -0.891 3.870", "H -2.195 0.464 -0.658", "H -2.088 -2.193 1.012", "H -0.884 0.217 2.914", "H 0.311 -1.949 0.869", "H -1.680 -3.416 0.143", "H 0.693 1.382 -3.155", "H 0.676 -0.790 1.823"], "saddle 5": ["Si 1.545 -1.936 -1.798", "N 0.967 -1.442 -0.238", "Si -0.513 -0.826 0.369", "N -1.659 -1.722 1.288", "Si -1.513 -2.557 2.805", "N -0.795 0.936 0.225", "Si -2.131 1.665 1.139", "N -1.478 -1.147 -1.299", "O 2.984 1.457 -0.515", "S 2.619 1.906 0.836", "O 3.440 3.010 1.312", "O 1.162 2.431 0.786", "O 2.632 0.761 1.784", "O 1.717 2.384 -2.761", "O -0.748 1.248 -2.710", "O 0.435 -0.497 2.071", "H 2.923 -2.443 -1.612", "H 0.692 -3.010 -2.369", "H 1.556 -0.824 -2.781", "H 1.715 -1.498 0.453", "H -2.509 -1.987 0.791", "H -1.428 -1.618 3.953", "H -2.736 -3.382 2.955", "H -0.321 -3.440 2.854", "H -0.882 1.196 -0.776", "H -1.889 1.396 2.574", "H -2.110 3.120 0.872", "H -3.433 1.093 0.726", "H -1.171 -0.524 -2.066", "H -2.478 -0.941 -1.185", "H 2.191 2.065 -1.956", "H 0.324 1.684 0.535", "H -1.368 1.861 -3.131", "H 2.265 2.092 -3.505", "H 1.333 -0.012 1.999", "H 0.146 1.671 -2.784", "H -1.434 -2.118 -1.627", "H -0.048 -0.052 2.788"], "saddle 6": ["Si -1.352 3.679 1.241", "N -1.681 2.036 0.774", "Si -0.705 0.657 0.451", "N -0.330 0.272 -1.268", "Si -1.294 1.006 -2.574", "N -2.357 -0.491 0.356", "Si -2.938 -1.103 1.963", "N 0.959 1.687 0.599", "O 2.128 -2.571 -0.091", "S 2.910 -1.389 0.407", "O 4.338 -1.758 0.485", "O 2.408 -1.004 1.757", "O 2.701 -0.251 -0.526", "O 0.027 -2.223 -1.459", "O 5.288 -3.473 -1.458", "O -0.177 -0.440 1.554", "H -0.534 4.383 0.219", "H -2.658 4.359 1.390", "H -0.603 3.746 2.522", "H -2.688 1.881 0.732", "H 0.660 0.472 -1.462", "H -0.869 0.378 -3.844", "H -2.719 0.724 -2.301", "H -1.060 2.466 -2.621", "H -3.128 -0.033 -0.146", "H -2.225 -2.357 2.261", "H -4.388 -1.360 1.806", "H -2.718 -0.053 2.974", "H 1.006 2.525 0.009", "H 1.751 1.086 0.289", "H -0.202 -1.088 -1.413", "H -2.139 -1.313 -0.221", "H 4.581 -4.116 -1.616", "H 0.210 -2.465 -2.383", "H 0.901 -2.376 -0.917", "H 4.922 -2.872 -0.767", "H 1.179 1.977 1.558", "H 0.793 -0.595 1.720"], "saddle 7": ["Si -0.745 3.606 0.798", "N -1.188 1.956 0.483", "Si -0.253 0.523 0.369", "N -0.445 -0.108 -1.399", "Si -1.339 0.981 -2.553", "N -1.697 -0.708 0.851", "Si -1.968 -0.926 2.635", "N 1.391 1.363 -0.277", "O 1.462 -3.335 -1.570", "S 2.088 -2.189 -0.865", "O 3.435 -2.548 -0.368", "O 1.212 -1.786 0.275", "O 2.186 -1.015 -1.791", "O -1.235 -2.857 -1.163", "O 4.282 -0.523 1.369", "O 0.513 0.188 1.812", "H -0.125 4.242 -0.393", "H -1.979 4.337 1.162", "H 0.243 3.689 1.904", "H -2.197 1.817 0.551", "H 0.503 -0.332 -1.785", "H -1.288 0.292 -3.858", "H -2.720 1.105 -2.057", "H -0.618 2.266 -2.589", "H -2.580 -0.430 0.400", "H -0.933 -1.838 3.149", "H -3.306 -1.551 2.750", "H -1.970 0.399 3.277", "H 1.290 2.064 -1.019", "H 2.013 0.635 -0.671", "H -0.898 -1.049 -1.414", "H -1.501 -1.634 0.432", "H 3.462 -0.205 1.775", "H -1.805 -3.241 -1.845", "H -0.319 -3.170 -1.362", "H 3.995 -1.252 0.773", "H 1.913 1.806 0.486", "H 1.118 -0.572 1.728"]}, "run_times": ["search by a learned potential (OrbMol-v2) plus a model of solvation (38 atoms): 1,222 s on 32 vCPUs (AMD EPYC).", "convergence of saddles, with the descents to their ends, by B3LYP-D4 in C-PCM water, in PySCF, 12 runs (38 atoms): 744 to 2,437 s each on 16 vCPUs (AMD EPYC, Intel Xeon).", "relaxation of the lowest candidates by B3LYP-D4 in C-PCM water, in PySCF, 7 runs (25 to 38 atoms): 83 to 2,055 s each on 16 vCPUs (AMD EPYC, Intel Xeon).", "vibrations by B3LYP-D4 in C-PCM water, in PySCF, 27 runs (25 to 38 atoms): 504 to 2,034 s each on 32 vCPUs (AMD EPYC, Intel Xeon).", "def2-TZVPD single points in PySCF, in four functionals in SMD water, and in ωB97M-V also in C-PCM and a vacuum, 15 runs (38 atoms): 1,268 to 2,170 s each on 8 vCPUs (AMD EPYC, Intel Xeon).", "search by a learned potential (OrbMol-v2) plus a model of solvation, 8 runs (16 to 38 atoms): 189 to 1,266 s each on 16 vCPUs (AMD EPYC, Intel Xeon).", "relaxation of the lowest candidates by B3LYP-D4 in C-PCM water, in PySCF (22 atoms): 413 s on 8 vCPUs (AMD EPYC).", "vibrations by B3LYP-D4 in C-PCM water, in PySCF, 3 runs (16 to 22 atoms): 167 to 444 s each on 16 vCPUs (AMD EPYC, Intel Xeon).", "relaxation of the lowest candidates by B3LYP-D4 in C-PCM water, in PySCF, 4 runs (4 to 16 atoms): 19 to 240 s each on 4 vCPUs (AMD EPYC, Intel Xeon).", "def2-TZVPD single points in PySCF, in four functionals in SMD water, and in ωB97M-V also in C-PCM and a vacuum, 6 runs (4 to 25 atoms): 14 to 1,719 s each on 4 vCPUs (AMD EPYC).", "search by a learned potential (OrbMol-v2) plus a model of solvation, 2 runs (4 to 7 atoms): 14 to 141 s each on 4 vCPUs (AMD EPYC).", "vibrations by B3LYP-D4 in C-PCM water, in PySCF, 2 runs (4 to 7 atoms): 12 to 86 s each on 4 vCPUs (AMD EPYC)."]}